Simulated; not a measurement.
{"formula": "MnZrNbO6", "space_group": "P4_2nm", "property": "effective masses", "method": {"name": "r²SCAN+U without spin–orbit coupling or phonons, as the bare bands' conductivity masses, averaged over each edge's carriers at 300 K", "program": "The DFT code and BoltzTraP2 26.3.1"}, "notes": ["A carrier's mass is the harmonic mean over directions.", "The distance to the next band is the least at one k-point, among the states within 0.1 eV of the edge.", "The masses are averaged over magnetic domains.", "The moments are held in their order, which a real crystal may have lost at 300 K. Another order, even of nearly the same energy, can halve or double a heavy mass.", "These masses can depend strongly on the U, and with the same U two codes differed by a quarter in one of our tests. Real carriers in such a crystal may hop as small polarons, which are left out.", "The remaining notes are on the crystal's structure and ground state.", "In our tests on oxides, the gap in r²SCAN with a U missed measured ones by 0.5 eV on average, and was about as often too wide as too narrow.", "r²SCAN+U can choose the wrong magnetic order, or give one to a crystal that really has none."], "caution": "Some of these results are doubtful; see the notes after them.", "structure": {"cell": {"a": 4.797, "c": 9.214}, "sites": [["Mn", "2a", 0, 0, 0], ["Zr", "2a", 0, 0, 0.3322], ["Nb", "2a", 0, 0, 0.6651], ["O", "4c", 0.1869, 0.1869, 0.8386], ["O", "4c", 0.1896, 0.1896, 0.5119], ["O", "4c", 0.1986, 0.1986, 0.1613]], "relaxed_in": "r²SCAN+U (U = 1.7 eV on Mn)", "starting_structure": "a calculated one from the Alexandria database"}, "values": {"electron_mass_mₑ": 29, "electron_masses_by_direction_mₑ": {"in the ab plane": 30, "along c": 28}, "electron_density_of_states_mass_mₑ": 17, "effective_density_of_conduction_states_at_300_K_per_cm3": 1.7e+21, "distance_to_the_next_conduction_band_of_its_spin_eV": 0.0, "hole_mass_mₑ": 5.1, "hole_masses_by_direction_mₑ": {"in the ab plane": 4.0, "along c": 10}, "hole_density_of_states_mass_mₑ": 9.4, "effective_density_of_valence_states_at_300_K_per_cm3": 7.2e+20, "distance_to_the_next_valence_band_of_its_spin_eV": 0.0}, "ground_state": {"method": "r²SCAN+U", "program": "dft", "energy_above_hull_meV_per_atom": 55, "magnetic_order": "antiferromagnetic"}, "notes_on_the_results": {"notes": ["The gap of these bands, 1.40 eV, is well under HSE06's, 2.87, but HSE06 can overstate the gaps of such compounds, so either may be the nearer.", "The magnetic cell is twice as large as the crystal's primitive cell. That folds the bands, so the next band can be the same one, brought from another wavevector."], "on_the_method": {"known_error": "We have no test on magnets or on bands as narrow as its electrons' and holes', whose masses depend strongly on the functional and the U, and whose real carriers often hop as small polarons."}}, "run_times": {"this_property": ["r²SCAN+U single point with band energies, 6 runs (36 atoms, 96 k-points, spin-polarised): from 44 s (bands at 5 k-points) to 5.8 min (bands at 320 k-points) on 16 vCPUs (AMD EPYC), summing to 22 min.", "BoltzTraP2, band interpolation and Boltzmann transport (36 atoms, 8 bands, 514 irreducible k-points): 17 s on 4 vCPUs (Intel Xeon).", "Together these used 5.9 vCPU-hours."]}}